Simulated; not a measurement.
{"formula": "Ba3WN4", "space_group": "Pmn2_1", "property": "effective masses", "method": {"name": "r²SCAN without spin–orbit coupling or phonons, as the bare bands' conductivity masses, averaged over each edge's carriers at 300 K", "program": "The DFT code and BoltzTraP2 26.3.1", "known_error": "In our tests against HSE06 with spin–orbit coupling, r²SCAN's mean masses were 8% off for the electrons of 12 semiconductors and 13% off for the holes of nine, which were mostly too light."}, "notes": ["A carrier's mass is the harmonic mean over directions.", "The distance to the next band is the least at one k-point, among the states within 0.1 eV of the edge.", "Coordinates of k are in the reciprocal axes of the conventional cell.", "The remaining notes are on the crystal's structure and ground state.", "The gap in r²SCAN is typically 20 to 30% too narrow, by our tests."], "values": {"electron_mass_mₑ": 0.96, "electron_masses_by_direction_mₑ": {"along c": 0.72, "along a": 0.97, "along b": 1.4}, "electron_density_of_states_mass_mₑ": 0.95, "effective_density_of_conduction_states_at_300_K_per_cm3": 2.3e+19, "conduction_bottom_at": "Γ", "distance_to_the_next_conduction_band_eV": 0.2, "hole_mass_mₑ": 1.5, "hole_masses_by_direction_mₑ": {"along b": 1.2, "along a": 1.4, "along c": 2.5}, "hole_density_of_states_mass_mₑ": 1.5, "effective_density_of_valence_states_at_300_K_per_cm3": 4.6e+19, "valence_top_at": "zone-boundary point k = (0, 0.5, 0)", "distance_to_the_next_valence_band_eV": 0.22}, "structure": {"cell": {"a": 8.183, "b": 7.237, "c": 6.039}, "sites": [["Ba", "2a", 0, 0.1345, 0], ["Ba", "4b", 0.2407, 0.325, 0.4982], ["W", "2a", 0, 0.8176, 0.4702], ["N", "2a", 0, 0.07, 0.5475], ["N", "2a", 0, 0.8111, 0.1608], ["N", "4b", 0.1936, 0.6962, 0.5581]], "relaxed_in": "r²SCAN", "starting_structure": "a calculated one from the Alexandria database"}, "ground_state": {"method": "r²SCAN", "program": "dft", "energy_above_hull_meV_per_atom": 84, "magnetic_order": "none"}, "notes_on_the_results": {"notes": ["The remaining notes are on the crystal's structure and ground state.", "The crystal lies 84 meV per atom above another structure of this formula, one from the Materials Project in space group Pbca."]}, "run_times": {"this_property": ["r²SCAN single point with band energies, 5 runs (16 atoms, 36 k-points): from 9 s (bands at 39 k-points) to 56 s (bands at 320 k-points) on 16 vCPUs, summing to 2.1 min.", "BoltzTraP2, band interpolation and Boltzmann transport (16 atoms, 7 bands, 393 irreducible k-points): 3 s on 4 vCPUs (AMD EPYC).", "Together these used 33 vCPU-minutes."]}}